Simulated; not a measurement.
{"property": "segregation of a dopant, solute or vacancy to a planar fault", "host": "Rh", "host_structure": "fcc", "fault": "coherent twin boundary on (1 1 1)", "guest": "Sn on a site of Rh", "series": ["Guests on sites of Rh at the coherent twin boundary on (1 1 1) in fcc Rh"], "definition": "A segregation energy is that of the cell with the guest at a site, less that with it at the reference, 8.8 Å from the fault's middle. A negative one means that the fault binds the guest.", "method": "r²SCAN, with plane waves and PAW, in a fixed periodic cell of 192 sites, in which the faults lie 18 Å apart and the guest 9.3 Å from its images. The learned potential PET-MAD, which knows no charge, relaxed 15 starts, with the guest or its neighbours pushed off each site. r²SCAN relaxed every atom, from each ideal site, keeping each start's symmetry. The plane waves faded out smoothly about a cutoff of 450 eV, with Gaussian smearing of 0.2 eV, and energies are taken to zero width. It was relaxed on 4×4×1 k-points, and its energy is on 7×7×2. The DFT code's search for lower electronic states ran on each final structure, on the coarser mesh, and included magnetic ones. PBEsol and RPBE repeated the main sites as single points on r²SCAN's structures, at 360 and 360 eV. The structures were scaled by 0.995 for PBEsol and 1.014 for RPBE, which brings the pure host to that functional's own volume. There is no spin–orbit coupling, and no vibration or temperature. Neighbours are listed out to 3.28 Å, or to 1.22 times the nearest one's distance if that is more.", "known_errors": "No segregation energy has been checked directly. The changes that they imply in an intrinsic fault's energy missed their check against four measured alloys of Cu and Ag, with 5 to 10% of solute: all fell, as measured, but the median error was 75% (8 mJ/m²), and the three of Cu fell too far. Wider or longer cells, or denser k-meshes, moved the energies of ten substitutional solutes in nonmagnetic elemental metals by 0.005 eV (5%) on average, and at most by 0.02. Larger cells weren't tried in compounds. A search with three times the starts and no symmetry changed one of 13 cases drawn at random, none of them an interstitial, by over 0.01 eV. That was Ni in TiN, by 0.06, which can leave its site in several directions. A metal's expansion is an estimate, corrected by the finer mesh's stress and a guessed stiffness, and can differ by 0.05 Å from its relaxed structure's.", "segregation_energy_on_the_site_nearest_the_fault's_middle_eV": {"r2SCAN": -0.043, "PBEsol": -0.049, "RPBE": -0.04}, "agreement": "The methods agree on the sign. They span 0.009, or 20% of their mean size.", "lowest_site_near_the_fault": {"height_ang": -2.2, "segregation_energy_eV": {"r2SCAN": -0.058, "PBEsol": -0.049, "RPBE": -0.045}}, "sites": [{"height_ang": 0.0, "segregation_energy_eV": {"r2SCAN": -0.043, "PBEsol": -0.049, "RPBE": -0.04}, "r2SCAN": {"without_the_guest": {"stacking": "hexagonal", "neighbours_ang": "6 Rh at 2.688, 6 Rh at 2.693", "bader_charge_e": -0.01}, "neighbours_ang": "6 Rh at 2.725, 6 Rh at 2.736", "move_off_the_site_ang": 0.0, "bader_charge_e": 0.89, "segregation_on_the_coarser_mesh_eV": -0.046}}, {"height_ang": -2.2, "segregation_energy_eV": {"r2SCAN": -0.058, "PBEsol": -0.049, "RPBE": -0.045}, "r2SCAN": {"without_the_guest": {"stacking": "cubic", "neighbours_ang": "3 Rh at 2.682, 6 Rh at 2.688, 3 Rh at 2.693", "bader_charge_e": 0.01}, "neighbours_ang": "6 Rh at 2.720, 3 Rh at 2.734, 3 Rh at 2.741", "move_off_the_site_ang": 0.01, "bader_charge_e": 0.92, "segregation_on_the_coarser_mesh_eV": -0.081}}, {"height_ang": -4.39, "segregation_energy_eV": {"r2SCAN": 0.025}, "r2SCAN": {"without_the_guest": {"stacking": "cubic", "neighbours_ang": "3 Rh at 2.682, 9 Rh at 2.688", "bader_charge_e": 0.0}, "neighbours_ang": "6 Rh at 2.722, 6 Rh at 2.736", "move_off_the_site_ang": 0.01, "bader_charge_e": 0.91, "segregation_on_the_coarser_mesh_eV": 0.018}}, {"height_ang": -6.58, "segregation_energy_eV": {"r2SCAN": 0.005}, "r2SCAN": {"without_the_guest": {"stacking": "cubic", "neighbours_ang": "12 Rh at 2.688", "bader_charge_e": 0.0}, "neighbours_ang": "6 Rh at 2.722, 6 Rh at 2.739", "move_off_the_site_ang": 0.0, "bader_charge_e": 0.9, "segregation_on_the_coarser_mesh_eV": 0.001}}, {"height_ang": -8.78, "role": "the reference", "stands_at_eV": 0.0, "r2SCAN": {"without_the_guest": {"stacking": "cubic", "neighbours_ang": "12 Rh at 2.688", "bader_charge_e": 0.0}, "neighbours_ang": "6 Rh at 2.722, 6 Rh at 2.738", "move_off_the_site_ang": 0.0, "bader_charge_e": 0.9}}], "change_in_the_fault's_energy_for_each_percent_of_those_sites_mJ_per_m2": {"about": "It's an estimate for dilute guests spread at random, with no segregation. One part sums the energies on the 5 atomic planes of Rh nearest the fault, and is uncertain by about 0.6, from the reference alone. The other is from the fault's own stress, as each per cent changes the lattice by +0.132%, taken as alike along all axes.", "r2SCAN": -3.7, "its_parts": {"from_the_sites": -2.8, "from_the_lattice": -0.9}}, "relaxation_volume_at_the_reference_from_the_cell's_pressure_r2SCAN_ang3": 5.4, "clean_fault_r2SCAN": {"energy_mJ_per_m2": 118, "expansion_along_the_normal_ang": 0.0, "volume_for_each_site_ang3": 13.73}, "perfect_crystal_r2SCAN": {"space_group": "Fm-3m (225)", "unstrained_cell_to_which_the_indices_refer": {"a_ang": 3.801, "b_ang": 3.801, "c_ang": 3.801, "alpha": 90.0, "beta": 90.0, "gamma": 90.0}, "bulk_modulus_at_fixed_shape_and_sites_GPa": 281}, "structures_r2SCAN": {"about": "The atoms are those nearest the guest, in Å from it, with z along the fault's normal.", "cell_ang": [[8.063, -4.655, 0.0], [0.0, 9.311, 0.0], [0.0, 0.0, 35.118]], "at_a_height_of_0.0_ang": ["Sn 0.000 0.000 0.000", "Rh 1.356 2.364 0.000", "Rh 2.725 -0.008 0.000", "Rh -1.369 -2.356 0.000", "Rh 1.369 -2.356 0.000", "Rh -2.725 -0.008 0.000", "Rh -1.356 2.364 0.000", "Rh -1.364 0.787 -2.237", "Rh -1.364 0.787 2.237", "Rh 0.000 -1.575 -2.237", "Rh 0.000 -1.575 2.237", "Rh 1.364 0.787 -2.237", "Rh 1.364 0.787 2.237", "Rh -2.688 -1.552 -2.210", "Rh -2.688 -1.552 2.210", "Rh 2.688 -1.552 -2.210", "Rh 2.688 -1.552 2.210", "Rh 0.000 3.103 -2.210", "Rh 0.000 3.103 2.210", "Rh 4.027 2.325 0.000", "Rh 0.000 -4.650 0.000", "Rh -4.027 2.325 0.000", "Rh -1.345 -0.776 -4.401", "Rh -1.345 -0.776 4.401", "Rh 0.000 1.553 -4.401", "Rh 0.000 1.553 4.401", "Rh 1.345 -0.776 -4.401", "Rh 1.345 -0.776 4.401", "Rh -2.692 3.105 -2.212", "Rh -2.692 3.105 2.212"], "at_the_reference": ["Sn 0.000 0.000 0.000", "Rh 1.361 2.357 0.000", "Rh 2.722 0.000 0.000", "Rh -1.361 -2.357 0.000", "Rh 1.361 -2.357 0.000", "Rh -2.722 0.000 0.000", "Rh -1.361 2.357 0.000", "Rh 1.365 0.788 -2.239", "Rh -1.365 -0.788 2.239", "Rh 1.365 -0.788 2.239", "Rh 0.000 -1.576 -2.239", "Rh 0.000 1.576 2.239", "Rh -1.365 0.788 -2.239", "Rh 2.685 1.550 2.200", "Rh -2.685 -1.550 -2.200", "Rh 0.000 -3.100 2.200", "Rh 2.685 -1.550 -2.200", "Rh -2.685 1.550 2.200", "Rh 0.000 3.100 -2.200", "Rh 4.032 2.328 0.000", "Rh 0.000 4.655 0.000", "Rh 4.032 -2.328 0.000", "Rh 2.694 -3.105 2.204", "Rh 1.342 -3.886 -2.204", "Rh -1.342 3.886 2.204", "Rh -2.694 3.105 -2.204", "Rh 1.344 0.776 4.408", "Rh -1.344 -0.776 -4.408", "Rh 0.000 -1.552 4.408", "Rh 1.344 -0.776 -4.408"]}, "run_times": ["r²SCAN relaxation of the perfect crystal, in the DFT code (1 atoms): 13 s on 8 vCPUs (AMD EPYC).", "r²SCAN relaxation of a fault, with single points of it and of the perfect crystal, in the DFT code (16 atoms): 461 s on 16 vCPUs (AMD EPYC).", "a search of a guest's sites and forms on the learned potential PET-MAD (192 atoms): 62 s on 16 vCPUs (Intel Xeon).", "r²SCAN runs of the wide cell without a guest, in the DFT code, 2 runs (192 atoms): 120 to 958 s each on 16 vCPUs (AMD EPYC).", "r²SCAN relaxation and single point of a guest at one site, in the DFT code, 5 runs (192 atoms): 1,773 to 5,762 s each on 32 vCPUs (AMD EPYC, Intel Xeon).", "PBEsol search for the perfect crystal's volume, in the DFT code (1 atoms): 7 s on 8 vCPUs (AMD EPYC).", "PBEsol single points on r²SCAN's structures, in the DFT code, 3 runs (192 atoms): 944 to 1,802 s each on 16 vCPUs (AMD EPYC, Intel Xeon 6975P-C, Intel Xeon Platinum 8488C).", "RPBE search for the perfect crystal's volume, in the DFT code (1 atoms): 8 s on 8 vCPUs (AMD EPYC).", "RPBE single points on r²SCAN's structures, in the DFT code, 3 runs (192 atoms): 1,403 to 3,454 s each on 16 vCPUs (AMD EPYC 9755)."]}